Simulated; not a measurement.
{"formula": "MoN", "space_group": "P6_3/mmc", "property": "surface energy and work function", "of": {"face": "(1 0 -1 1)", "terminations": ["Mo, with Mo at 0.60 Å and N at 0.72 Å beneath it as cut", "Mo, with N at 0.11 Å, N at 0.51 Å, Mo at 0.60 Å and N at 0.69 Å beneath it as cut"]}, "method": {"name": "r²SCAN on a slab", "program": "dft", "known_error": "In our r²SCAN tests, work functions were 0.2 eV too low on average and up to 0.7 (37 faces of 16 crystals), and five elements' mean surface energies within 21% of measurement; compounds' are untested."}, "notes": ["The surface stress is rough: in our test on one face of a metal, it went from 0.8 to 1.9 N/m with the mesh and the thickness.", "The slab's two sides differ, so its energy and stress are their means, and any pair of numbers is in the order of the terminations.", "The slab is bare and stoichiometric. A learned potential (PET-OMat) chose its cut and starting positions, from which r²SCAN relaxed it, with its middle held. A reconstruction may have been missed, and no other thickness was tried."], "caution": "Some of these results are doubtful; see the notes after them.", "structure": {"cell": {"a": 2.846, "c": 11.391}, "sites": [["Mo", "2a", 0, 0, 0], ["Mo", "2b", 0, 0, 0.25], ["N", "4f", "1/3", "2/3", 0.1301]], "relaxed_in": "r²SCAN", "starting_structure": "a calculated one from the Materials Project", "slab": {"atoms": 40, "thickness_A": 12.0, "surface_cell": {"a": 2.85, "b": 11.74, "gamma": 83.0}}}, "values": {"mean_surface_energy_J_per_m2": 2.16, "work_function_eV": [4.37, 4.73], "mean_tensile_surface_stress_averaged_over_directions_N_per_m": 4.6, "outer_atoms_move_out_from_slab_middle_A": [{"Mo": -0.14}, {"Mo": -0.11}]}, "measured": ["Measured on MoN (phase not stated): work function 5.33 eV (capacitor top electrode material)."], "ground_state": {"method": "r²SCAN", "program": "dft", "energy_above_hull_meV_per_atom": 47, "magnetic_order": "none"}, "notes_on_the_results": {"notes": ["Relaxing moves N atoms by up to 1.3 Å, so the values are of a face that has rearranged, and may no longer end as it was cut.", "The cut breaks 27.1 Mo–Mo (2.85 Å) and 27.1 Mo–N (2.14 to 2.21 Å) bonds per nm², for the two new faces together.", "Another cut of this face gives 2.14 J/m².", "The remaining notes are on the crystal's structure and ground state.", "Another structure of this formula, a measured one (COD 1532798) in space group P6_3mc, lies 14 meV per atom below the crystal."]}, "run_times": {"this_property": ["The learned potential PET-OMat, first guess at the structure, which DFT may not use (8 atoms): 9 s on 4 vCPUs (AMD EPYC).", "The learned potential PET-OMat, screening and relaxations of candidate slabs, 3 runs (at most 112 atoms): from 26 s (1 face) to 3.0 min (14 faces) on 16 vCPUs (AMD EPYC), summing to 4.7 min.", "r²SCAN relaxation in a fixed cell, 4 runs (cell with vacuum): from 2.4 min (16 atoms, 104 k-points, 7 steps) to 38 min (80 atoms, 26 k-points, 14 steps) on 16 vCPUs, summing to 66 min.", "r²SCAN single point, 6 runs: from 10 s (16 atoms, 209 k-points, cell with vacuum) to 4.8 min (80 atoms, 57 k-points, cell with vacuum) on 16 vCPUs, summing to 12 min.", "r²SCAN single point, 2 runs (8 atoms, 2,565 k-points): 88 s to 2.5 min each on 4 vCPUs (Intel Xeon).", "Together these used 22 vCPU-hours.", "These runs were for 4 cuts of its faces together."]}}